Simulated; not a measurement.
{"formula": "Ag3Ga(PO4)2", "space_group": "C2/m", "property": "band gap under pressure", "method": {"name": "r²SCAN, from cells of slightly less and more volume with the shape and atoms relaxed, at 0 K", "program": "dft", "known_error": "In our tests of r²SCAN on nine mostly stiff crystals without moments, the gap's dE/d ln V was on average 1.0 eV from the measured one and its dE/dP 7 meV per GPa, though a soft crystal's error per GPa can be many times that."}, "notes": ["The remaining notes are on the crystal's structure and ground state.", "r²SCAN puts Cu's and Ag's filled d levels too high, so such a compound's gap is typically 0.8 to 1.5 eV too narrow, and can close."], "caution": "Some of these results are doubtful; see the notes after them.", "values": {"gap_slope_with_pressure_meV_per_GPa": 16.7, "gap_slope_with_log_volume_eV": -1.73, "least_direct_gap_slope_with_log_volume_eV": -4.22, "hydrostatic_bulk_modulus_GPa": 104}, "structure": {"cell": {"a": 8.454, "b": 5.277, "c": 7.443, "beta": 95.47}, "sites": [["Ag", "2a", 0, 0, 0], ["Ag", "4i", 0.3493, 0, 0.8403], ["Ga", "2c", 0, 0, 0.5], ["P", "4i", 0.3351, 0, 0.3042], ["O", "4i", 0.2215, 0, 0.4496], ["O", "4i", 0.2455, 0, 0.1132], ["O", "8j", 0.055, 0.2632, 0.6851]], "relaxed_in": "r²SCAN", "starting_structure": "a calculated one, made by putting other elements into a structure from the Materials Project or the Crystallography Open Database and relaxing it with the learned potential PET-OMat"}, "ground_state": {"method": "r²SCAN", "program": "dft", "energy_above_hull_meV_per_atom": 14, "band_gap_eV": 2.0, "magnetic_order": "none"}, "notes_on_the_results": {"notes": ["With 2% less and more volume (steps of 0.02 in ln V), and the shape and atoms relaxed, the pressure changes by +2.18 and −1.97 GPa, which is a bulk modulus of 104 GPa. Each 1% of volume changes a by 0.29%, b by 0.21% and c by 0.52%, and the angles too.", "The r²SCAN gap changes by +33 meV when squeezed and by −37 meV when stretched, so dE/d ln V is −1.73 eV and dE/dP is 16.7 meV per GPa.", "The least direct gap changes by +83 meV when squeezed and by −86 meV when stretched, so its dE/d ln V is −4.22 eV and its dE/dP is 40.6 meV per GPa.", "A small strain leads to a lower energy, so the structure may be unstable, and these results are for it with its symmetry kept."]}, "run_times": {"this_property": ["r²SCAN relaxation in a fixed cell, 7 runs (14 atoms, 240 k-points): from 12 s (2 steps) to 25 s (7 steps) on 16 vCPUs (AMD EPYC), summing to 2.2 min.", "r²SCAN single point with band energies, 3 runs (14 atoms, 63 k-points, bands at 53 k-points): 14 s each on 4 vCPUs (AMD EPYC), summing to 42 s.", "Together these used 38 vCPU-minutes."]}}